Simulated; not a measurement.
{"formula": "ZnAs2", "space_group": "P2_1/c", "property": "an insulator's quasiparticle gap, as photoemission measures it", "method": {"name": "G₀W₀, starting from the crystal as relaxed in r²SCAN", "program": "dft", "settings": {"start": "r²SCAN"}, "as_run": ["G₀W₀ from r²SCAN, by the DFT code, on the structure that r²SCAN relaxed in the DFT code, with the screening's full dependence on frequency and without spin–orbit coupling or phonons."], "by_quantity": ["band gap, least direct gap: G₀W₀ from r²SCAN"], "in_general": "One step of many-body perturbation theory corrects a starting functional's band edges for screened exchange and correlation. Excitons, phonons and spin–orbit coupling, which usually lower absorption edges, are left out. Started from r²SCAN it averaged 0.1 eV above 24 simple solids' measured gaps, and started from HSE06 0.3, scattering by 0.2. From r²SCAN, shallow filled d levels left gaps too narrow, by 1.4 eV in CuCl and 0.5 in ZnO, probably partly because our basis is incomplete. The DFT code calculates the quasiparticle levels. Our own scripts extrapolate them in plane waves and k-points, interpolate the corrections onto the crystal's denser bands, and for heavy atoms may estimate spin–orbit coupling from its effect in r²SCAN."}, "notes": ["G₀W₀ from r²SCAN, by the DFT code, on the structure that r²SCAN relaxed in the DFT code, with the screening's full dependence on frequency and without spin–orbit coupling or phonons."], "values": {"band_gap_by_G₀W₀_from_r²SCAN_in_eV": 1.0, "least_direct_gap_by_G₀W₀_from_r²SCAN_in_eV": 1.0, "excess_of_the_least_direct_gap_over_the_band_gap_by_G₀W₀_from_r²SCAN_in_eV": 0}, "structure": {"cell": {"a": 9.274, "b": 7.69, "c": 8.015, "beta": 102.48}, "sites": [["Zn", "4e", 0.0817, 0.2493, 0.3946], ["Zn", "4e", 0.3888, 0.6002, 0.2232], ["As", "4e", 0.067, 0.7442, 0.8924], ["As", "4e", 0.2377, 0.5127, 0.4329], ["As", "4e", 0.2434, 0.5082, 0.9364], ["As", "4e", 0.3852, 0.5759, 0.7194]], "relaxed_in": "r²SCAN", "starting_structure": "a measured one from the Crystallography Open Database"}, "notes_on_the_results": {"notes": ["Band gap by G₀W₀: 1.00 eV, direct, at Γ. Other k-points, in another valley or along a flat band, lie so near an edge in energy that whether the gap is direct is too close to tell. Taken at face value, the valence band is 0.04 eV lower at a point near k = (0, 0.4, 0) than at Γ. Here k is in the reciprocal axes of the conventional cell.", "In r²SCAN, G₀W₀'s two edge states lie 0.51 eV apart. With bare exact exchange in place of r²SCAN's exchange and correlation they would lie 5.3 eV apart, so screening takes back 4.3 eV. The quasiparticles' weights Z are 0.76 at the top and 0.77 at the bottom.", "Convergence: 24 k-points, with the screening and the empty bands cut off at 100 eV, give an unconverged 0.95 eV. Extrapolating the mesh, from 12 and 24 points, changes that by +0.03 eV. Extrapolating the basis, by runs with harder PAW files and cutoffs of up to 260 eV on a coarser mesh, and by a remainder that is fitted to higher cutoffs in small cells, changes it by +0.02 eV. The numerical error is about ±0.06 eV, mostly from the basis.", "Spin–orbit coupling changes r²SCAN's gap by under 0.02 eV."], "on_the_method": {"caveats": ["The numerical error is about ±0.06 eV, mostly from the basis."], "uncertainty_of_the_calculation": {"band gap": "0.06 eV"}}}, "run_times": {"this_calculation": ["G₀W₀@r²SCAN quasiparticle energies with their ground state, 2 runs (24 atoms): 32 s (6 k-points, 1,435 bands, 100 eV screening cutoff) and 38 s (1 k-point, 2,886 bands, 165 eV screening cutoff) on 16 vCPUs (AMD EPYC).", "G₀W₀@r²SCAN quasiparticle energies with their ground state, 3 runs (24 atoms): from 37 s (24 k-points, 1,435 bands, 100 eV screening cutoff) to 1.9 min (1 k-point, 5,513 bands, 260 eV screening cutoff) on 60 vCPUs (AMD EPYC), summing to 3.3 min.", "G₀W₀@r²SCAN quasiparticle energies with their ground state, 2 runs (24 atoms, 1 k-point): 16 s (1,435 bands, 100 eV screening cutoff) and 31 s (1,563 bands, 105 eV screening cutoff) on 4 vCPUs (AMD EPYC).", "r²SCAN single point with band energies, 2 runs (24 atoms, 40 k-points): 9 s (bands at 5 k-points) and 16 s (bands at 6 k-points) on 16 vCPUs (AMD EPYC).", "r²SCAN+SOC single point with band energies (24 atoms, 30 k-points, with a search for the band edges over many further k-points): 36 s on 16 vCPUs (AMD EPYC).", "Together these used 3.9 vCPU-hours."]}}